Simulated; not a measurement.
{"formula": "CuMgO2", "space_group": "I4_1/amd", "property": "band gap and magnetic moments under pressure", "method": {"name": "r²SCAN, from cells of slightly less and more volume with the shape and atoms relaxed, at 0 K", "program": "dft", "known_error": "In our tests of r²SCAN on nine mostly stiff crystals without moments, the gap's dE/d ln V was on average 1.0 eV from the measured one and its dE/dP 7 meV per GPa, though a soft crystal's error per GPa can be many times that, and those tests say nothing of a magnet's slopes."}, "notes": ["The remaining notes are on the crystal's structure and ground state.", "r²SCAN can choose the wrong magnetic order, or give one to a crystal that really has none."], "caution": "Some of these results are doubtful; see the notes after them.", "values": {"gap_slope_with_pressure_meV_per_GPa": 0.8, "gap_slope_with_log_volume_eV": -0.11, "least_direct_gap_slope_with_log_volume_eV": -0.61, "log_moment_slope_with_log_volume": 0.07, "hydrostatic_bulk_modulus_GPa": 139}, "structure": {"origin_choice": 2, "cell": {"a": 5.673, "c": 9.656}, "sites": [["Cu", "8c", 0, 0, 0], ["Mg", "8d", 0, 0, 0.5], ["O", "16h", 0, 0.0132, 0.7201]], "relaxed_in": "r²SCAN", "starting_structure": "a calculated one from the Alexandria database"}, "ground_state": {"method": "r²SCAN", "program": "dft", "energy_above_hull_meV_per_atom": 56, "band_gap_eV": 1.37, "magnetic_order": "antiferromagnetic"}, "notes_on_the_results": {"notes": ["With 2% less and more volume (steps of 0.02 in ln V), and the shape and atoms relaxed, in the same magnetic order, the pressure changes by +2.90 and −2.65 GPa, which is a bulk modulus of 139 GPa. Each 1% of volume changes a by 0.15% and c by 0.70%.", "The r²SCAN gap changes by +1 meV when squeezed and by −4 meV when stretched, so dE/d ln V is −0.11 eV and dE/dP is 0.8 meV per GPa. The two sides differ, so that slope is rough.", "The least direct gap changes by +12 meV when squeezed and by −12 meV when stretched, so its dE/d ln V is −0.61 eV and its dE/dP is 4.4 meV per GPa.", "The integral of the spin density's size, which is 0.27 μB per atom, changes by −0.14% when squeezed and by +0.14% when stretched, so d ln m/d ln V is 0.07.", "A slope of under 1 eV in the volume is within the method's error, so even its sign is unsure.", "The remaining notes are on the crystal's structure and ground state.", "Another structure of this formula, one from the Materials Project in space group Cmme, lies 18 meV per atom below the crystal.", "Without a U, the gap in r²SCAN of a compound with moments on an open d shell can be several times too narrow."]}, "run_times": {"this_property": ["r²SCAN relaxation in a fixed cell, 5 runs (16 atoms, 245 k-points, spin-polarised): from 12 s (1 step) to 21 s (3 steps) on 16 vCPUs (AMD EPYC), summing to 91 s.", "r²SCAN single point with band energies, 3 runs (16 atoms, 245 k-points, bands at 57 k-points, spin-polarised): 13 to 15 s each on 16 vCPUs (AMD EPYC), summing to 42 s.", "Together these used 35 vCPU-minutes."]}}